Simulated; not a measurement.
{"formula": "BaLa5Te6", "space_group": "C2/m", "property": "electric field gradients and quadrupole couplings", "method": {"name": "r²SCAN+rVV10", "program": "dft", "known_error": "In our tests on 74 crystals, 83 quadrupole couplings of various elements lay typically 10% from the measured ones, and within 25% four times in five, though small ones can be far off."}, "notes": ["The gradients are for atoms at rest. Vzz is the tensor's principal value of largest size. A coupling is the size of eQVzz/h, for the isotope's tabulated quadrupole moment Q (Stone, IAEA, INDC(NDS)-0833, 2021). A site's number counts its element's sites in the structure's order.", "Spin–orbit coupling is left out, which can move the gradients at and beside Te. In our tests it moved some heavy elements' by next to nothing, and Bi's in Bi₂Se₃ by over half."], "caution": "Some of these results are doubtful; see the notes after them.", "values": {"sites": {"Ba": {"Vzz_1e21_V_per_m2": -0.7, "asymmetry": 0.41, "isotope": "137Ba", "quadrupole_coupling_size_MHz": 4.0, "highest_NQR_line_MHz": 2.05}, "La1": {"Vzz_1e21_V_per_m2": -3.91, "asymmetry": 0.06, "Vzz_axis": "towards a neighbouring Te", "isotope": "139La", "quadrupole_coupling_size_MHz": 19.5, "highest_NQR_line_MHz": 4.17}, "La2": {"Vzz_1e21_V_per_m2": 0.65, "asymmetry": 0.85, "Vzz_axis": "towards a neighbouring Te", "isotope": "139La", "quadrupole_coupling_size_MHz": 3.25, "highest_NQR_line_MHz": 0.643}, "La3": {"Vzz_1e21_V_per_m2": 2.34, "asymmetry": 0.12, "Vzz_axis": "towards a neighbouring Te", "isotope": "139La", "quadrupole_coupling_size_MHz": 11.6, "highest_NQR_line_MHz": 2.49}, "Te1": {"Vzz_1e21_V_per_m2": -2.52, "asymmetry": 0.22}, "Te2": {"Vzz_1e21_V_per_m2": -3.28, "asymmetry": 0.14}}}, "structure": {"cell": {"a": 8.019, "b": 13.811, "c": 8.019, "beta": 109.3}, "sites": [["Ba", "2a", 0, 0, 0], ["La", "2d", 0, 0.5, 0.5], ["La", "4g", 0, 0.3336, 0], ["La", "4h", 0, 0.1599, 0.5], ["Te", "4i", 0.2593, 0, 0.7491], ["Te", "8j", 0.2424, 0.3284, 0.7421]], "relaxed_in": "r²SCAN+rVV10", "starting_structure": "a calculated one from the Alexandria database"}, "ground_state": {"method": "r²SCAN+rVV10", "program": "dft", "energy_above_hull_meV_per_atom": 24, "magnetic_order": "none"}, "notes_on_the_results": {"notes": ["At La2, a coarser mesh of k-points changes the gradient by 23%.", "At La3, a coarser mesh of k-points changes the gradient by 6%.", "At Ba, Te1 and Te2, a coarser mesh of k-points may change the gradient by up to a quarter, or by 0.04 × 10²¹ V/m² where it is small.", "Where the asymmetry is near 1, Vzz's sign and axis say little."]}, "run_times": {"this_property": ["r²SCAN+rVV10 single point with electric field gradients, 2 runs (12 atoms): 25 s (216 k-points) and 56 s (8×8×8 k-mesh) on 16 vCPUs (Intel Xeon)."]}}